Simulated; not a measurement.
{"formula": "Y4Bi2Sb", "space_group": "I-42d", "property": "magnetic ground state among collinear orders", "method": {"name": "r²SCAN+rVV10", "program": "dft", "known_error": "On metals with no moment on V to Ni or in an f shell in our tests, it told rightly whether a magnet has a net moment or is an antiferromagnet in 4 of 7, gave moments to 7 of 18 that have no magnetic order, and made weak magnets' moments several times too large. Its competing phases and elements may have used any of our builds. Put on one zero, their energies agreed within 0.13 meV per atom in nine of ten, but about one magnetic run in fifty ended in another state."}, "notes": ["The moments are spins alone, and a site's is that within a sphere whose radius is about 0.4 of its atom's shortest bond.", "The values with spin–orbit coupling rest on a further run, with no atom moved and the spins started along c. All the others leave it out.", "r²SCAN+rVV10 can give a metal moments that are too large, or that the real one lacks, and can choose the wrong order."], "caution": "Some of these results are doubtful; see the notes after them.", "values": {"magnetic_order": "ferromagnetic", "kind_of_order_is_decided_in_this_method": true, "net_moment_μB_per_formula_unit": 2.83, "magnetisation_T": 0.16, "site_moments_μB": {"Y": 0.34, "Bi": -0.04, "Sb": -0.04}, "spin_polarisation_at_fermi_level_percent": -1, "with_spin_orbit": {"sizes_of_spin_moments_μB": {"Y": 0.34}, "net_spin_moment_μB_per_formula_unit": 2.83}, "without_it_on_the_same_k_points": {"sizes_of_spin_moments_μB": {"Y": 0.34}, "net_spin_moment_μB_per_formula_unit": 2.8}, "list_of_orders": [{"order": "parallel spins", "energy_meV_per_magnetic_atom": 0}, {"order": "no moments", "energy_meV_per_magnetic_atom": 28}]}, "structure": {"cell": {"a": 9.293, "c": 9.328}, "sites": [["Y", "16e", 0.0725, 0.1793, 0.2985], ["Bi", "8d", 0.3773, 0.25, 0.125], ["Sb", "4a", 0, 0, 0]], "relaxed_in": "r²SCAN+rVV10", "starting_structure": "a calculated one from the Alexandria database"}, "ground_state": {"method": "r²SCAN+rVV10", "program": "dft", "energy_above_hull_meV_per_atom": 44}, "notes_on_the_results": {"notes": ["By their coarse meshes of k-points, the list's energies can be several meV off.", "The polarisation is averaged over about 0.1 eV, and is negative since it favours the minority spin.", "This is the lowest state found from ten collinear starts. The list's distances and energies, per Y, are from rougher runs with fewer k-points, on the structure relaxed from parallel spins. With the two compared states relaxed and with the full k-points, the best other state lies 27 meV per Y higher.", "It isn't a half-metal: the minority spin has a gap of 0.70 eV, but the Fermi level lies 0.09 eV above it."]}}